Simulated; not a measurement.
{"material": "amorphous In₁₇Te₈₃", "family": "selector and phase-change alloys", "design": {"base": "Te", "second": "In", "second_percent": 17, "third": null, "third_percent": 0, "fourth": null, "fourth_percent": 0}, "nominal_atomic_percent": {"In": 17.0, "Te": 83.0}, "method": "One cell of this glass. A learned potential (a NEP) made a melt of about 100 atoms at 1400 K. The DFT code then cooled it on r²SCAN+rVV10's own forces, from 1200 to 300 K at 14 K/ps under 0.3 GPa, at Γ, with large-core PAW datasets, a cutoff of 300 eV, a smearing of 0.15 eV, steps of 12 fs and a loose convergence of the electrons. It then relaxed the atoms and the volume at 0 K, with its usual datasets. One cell's values scatter about the glass's. The load was chosen to bring six trial glasses near their measured densities when a learned potential cooled them. So fast a quench leaves more disorder than a real glass has, and the composition may really crystallise or unmix. The DFT code calculated the cells in r²SCAN+rVV10 at Γ, without spin. A cell counts as relaxed if no force is over 0.15 eV/Å. A learned potential proposes how the ions follow a strain or a field, and directions in which it slides are pinned. That can leave one cell's modulus a fifth too high. The moduli are Voigt's averages, an upper bound. Neighbours are counted within 0.4 Å of the sum of their covalent radii but not across four-membered rings, and their means are over the atoms. The mean bond length averages each kind of bond's median. The formation energy is from the elements' crystals, in the same build and at the same cutoff but on their own k-meshes, with no correction. The electrons' responses are plain r²SCAN's. ε∞ and the Born charges are by perturbation theory, on a shifted 2×2×2 mesh. The spectrum is the DFT code's, of independent electrons on a 2×2×2 mesh, with the empty bands raised by HSE06's shift. Tauc's line is fitted where α is 100,000 to 400,000 per cm. The index is at 1550 nm, from that spectrum alone. The index leaves out the defects' absorption, below the Tauc gap or under 0.25 eV in r²SCAN. From that cut up to the foot of the range of Tauc's fit, or to 0.2 eV above the cut if that is higher, ε₂ is capped by a curve of Tauc's form, (1 − cut/E)², which is scaled to meet the spectrum there, so that ε₂ falls to zero with no step. That shape is a choice. The cut, and the share of ε₂ that the cap keeps, are the whole glass's. A nearly gapless cell's index can be a fifth from the others'. In plain r²SCAN this cell's gap is 0.85 eV at Γ, but 0.69 eV on the spectrum's mesh, so a gap at Γ overstates its band gap.", "check_against_measurements": "None of these values has been checked against measurements.", "atoms_in_the_cell": {"In": 16, "Te": 81}, "density_g_per_cm3": 5.535, "youngs_modulus_gpa": null, "mean_coordination": 2.66, "mean_bond_length_angstrom": 2.83, "formation_energy_ev_per_atom": -0.072, "static_dielectric_constant": 24.304, "refractive_index": 3.745, "tauc_gap_ev": 0.95, "bulk_modulus_gpa": null, "shear_modulus_gpa": null, "electronic_dielectric_constant": 13.029, "hse06_gap_between_levels_at_gamma_ev": 1.197, "failures": [], "structure_relaxed_by_dft": {"cubic_cell_side_angstrom": 15.399, "positions_angstrom": {"In": [[11.619, 6.382, 7.095], [1.256, 3.935, 7.047], [11.034, 3.99, 4.317], [8.485, 7.504, 4.18], [5.441, 10.407, 3.623], [6.607, 13.894, 6.305], [14.484, 3.998, 14.963], [11.603, 0.972, 14.765], [11.491, 0.475, 11.069], [0.56, 5.552, 11.17], [12.42, 9.807, 5.407], [14.921, 2.027, 11.004], [8.617, 9.816, 15.267], [9.333, 12.012, 3.58], [1.61, 6.838, 15.116], [0.819, 9.46, 10.425]], "Te": [[5.075, 14.579, 8.665], [7.241, 11.577, 1.671], [6.614, 4.472, 13.378], [10.264, 6.18, 13.654], [13.382, 0.836, 9.048], [6.216, 8.448, 5.456], [9.61, 14.701, 0.49], [2.81, 9.332, 3.061], [14.448, 6.541, 0.751], [13.037, 14.502, 13.151], [13.115, 12.49, 4.798], [8.029, 3.196, 8.704], [8.776, 12.165, 6.269], [3.299, 12.332, 12.041], [7.737, 2.488, 14.864], [9.457, 15.081, 9.169], [10.406, 2.433, 12.74], [4.613, 12.965, 4.495], [9.147, 5.391, 5.929], [4.945, 2.88, 11.741], [13.665, 4.27, 12.307], [10.701, 4.085, 1.555], [11.489, 13.347, 2.345], [5.779, 10.425, 8.691], [3.371, 7.161, 8.473], [0.354, 12.613, 15.152], [10.551, 7.819, 0.491], [6.635, 11.904, 10.866], [2.39, 11.748, 6.144], [2.87, 9.399, 0.268], [4.384, 5.518, 4.476], [13.008, 2.351, 1.365], [11.345, 1.397, 5.3], [2.854, 3.522, 3.335], [9.574, 13.474, 13.23], [6.65, 8.568, 13.719], [14.652, 7.346, 9.577], [10.449, 9.339, 3.4], [14.677, 10.25, 0.955], [2.803, 6.357, 12.592], [10.753, 11.106, 13.953], [0.12, 11.261, 3.707], [14.522, 3.01, 5.494], [6.366, 14.61, 13.535], [4.151, 1.01, 13.584], [14.266, 8.757, 13.843], [11.992, 4.356, 8.94], [2.488, 0.045, 6.867], [3.464, 12.308, 8.725], [1.939, 6.561, 6.207], [5.371, 5.092, 8.511], [6.997, 1.154, 5.531], [2.055, 13.663, 1.64], [9.279, 12.402, 10.089], [13.32, 5.698, 4.934], [3.573, 2.53, 6.237], [8.008, 8.378, 8.905], [5.887, 2.196, 1.496], [14.535, 13.196, 8.729], [6.374, 6.688, 10.494], [0.855, 0.516, 2.708], [0.188, 0.268, 13.093], [11.354, 7.633, 11.597], [14.697, 11.129, 12.226], [9.122, 0.529, 3.923], [5.313, 7.907, 0.62], [9.591, 5.065, 10.086], [7.287, 1.175, 10.483], [0.219, 10.664, 7.865], [3.107, 9.406, 12.074], [0.077, 0.147, 5.394], [8.146, 6.012, 1.728], [1.714, 3.32, 9.787], [12.758, 11.859, 10.305], [11.389, 9.039, 7.833], [3.227, 4.678, 0.699], [4.796, 12.521, 14.358], [14.637, 8.592, 4.213], [1.577, 2.676, 14.956], [9.197, 9.421, 11.293], [6.823, 4.028, 3.371]]}}, "notes_on_the_results": {"why_null": "Values of youngs_modulus_gpa, bulk_modulus_gpa and shear_modulus_gpa that aren't known to be sound are left out."}, "run_times": ["melt and quench on a learned NEP in LAMMPS, and an anneal on PET-MAD-S 1.6, of which only 4 hot melts are used here, 6 runs (97 to 104 atoms): 1,021 to 1,131 s each on 4 vCPUs (AMD EPYC).", "r²SCAN+rVV10 dynamics in the DFT code, for one of a quench's four stages, 16 runs (97 to 104 atoms): 161 to 216 s each on one H100.", "r²SCAN+rVV10 relaxation, 4 runs (97 to 104 atoms): 192 to 350 s each on 8 vCPUs (Intel Xeon).", "r²SCAN optical spectrum and HSE06 levels in the DFT code, 4 runs (97 to 104 atoms): 143 to 471 s each on 16 vCPUs (AMD EPYC, Intel Xeon).", "r²SCAN+rVV10 elastic constants in the DFT code, with the ions' moves proposed by the learned potential PET-MAD-S 1.6, 4 runs (97 to 104 atoms): 187 to 363 s each on 16 vCPUs (AMD EPYC, Intel Xeon).", "r²SCAN response to a field in the DFT code, 3 runs (97 to 104 atoms): 24 to 33 s each on one H100.", "r²SCAN+rVV10 force constants in the DFT code, along moves proposed by the learned potential PET-MAD-S 1.6, 3 runs (97 to 104 atoms): 107 to 211 s each on 16 vCPUs (AMD EPYC)."]}